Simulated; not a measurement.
{"material": "amorphous Ti₀.₉Hf₀.₁O₂ on monolayer MoS₂", "family": "amorphous insulators on monolayer channels", "design": {"channel": "MoS2", "host": "Ti", "guest": "Hf", "share": 0.1, "nitrogen": 0}, "what": "one periodic stack of amorphous Ti₀.₉Hf₀.₁O₂ and monolayer MoS₂, with two interfaces", "formula": "Hf4Mo12Ti34H8O80S24", "method": "A stack is periodic, with one perfect trigonal prismatic sheet of 12 formula units between the two faces of a film of the insulator. The film was melted and quenched alone by the learned potential PET-MAD, with every mass set to 25 u, and four hydrogens on each face, which extra anions balance (two H₂O in an oxide). Restraints kept it within 21 Å, the anions apart, and each hydrogen on an anion near its face. That potential, with D3's dispersion, laid the sheet on the film and set the stack's height. Then r²SCAN+rVV10 relaxed its atoms for up to about eight steps at Γ, and r²SCAN at one other k-point lined up the sheet and the film's middle by the potentials at their atoms. The insulator's edges are medians over 6 cells of the glass alone, which PET-MAD quenched and r²SCAN relaxed. They are from PBE0 with 1/ε∞ of exact exchange, in one snapshot of PET-MAD's zero-point and 300 K vibrations. The sheet is cut from the 2H crystal, as r²SCAN+rVV10 relaxes that. Its edges are the free sheet's in HSE06, each moved as spin–orbit coupling moves r²SCAN's. The code is our DFT code, but for the crystal, the spin–orbit shifts and the glass's ε∞, which are VASP's.", "check_against_measurements": {"summary": "This method failed its check, against 20 barriers for holes by photoemission on MoS₂ and WS₂ of one or more layers. A change of insulator was 1.31 eV off (root mean square), where 0.5 was allowed and predicting no change gives 1.28. The values were 1.0 eV off, and the worst, one each of TiO₂ and ZnO, 2.5 eV. Three changes of channel on silica were 0.95 eV off, against 0.57. Six conduction edges by internal photoemission were from 0.4 eV too low to 1.4 eV too high. These figures are from before hydrogen was tethered to the anions in the melt. The channel's gap, which the barrier for electrons subtracts, is unchecked, as are the density, the permittivity and the bonds.", "properties": {}}, "caveats": ["The barriers rest on the dipoles of the film's faces, which the potential and the assumed amount of hydrogen set, and the standard errors leave that out. The potential feels no long-range field, and nothing keeps a film unpolarised. So a stack's barriers are for the film's middle, between faces whose own can differ by 2 eV. An insulator that is grown on a sheet may meet it quite differently, and its screening of the sheet's gap isn't included.", "A stack has a gap if r²SCAN gives it over 0.3 eV at its one k-point. The others are averaged in, and the mean is unsound if they are the majority.", "By our own rule, a cell is partly crystallised if its cations' strongest Bragg peak is over half a perfect crystal's. Glassy ones have 0.15 to 0.4 of it, and some lie between.", "The hybrid's gaps of these glasses can miss those of real films by about 2 eV either way. Silica's is 9.9 eV against a measured 8.9 (Afanas'ev and Stesmans, 2000).", "The quick quench leaves defects in some films, such as molecules of water, or silicon with under four anions."], "against_photoemission": "This very pair wasn't compared. In the check's TiO₂ on monolayer MoS₂, the barrier for holes is within 0.1 eV of one group's measured value. In the check's TiO₂ on multilayer MoS₂, the barrier for holes is 2.49 eV above one group's measured value. Those two groups' measurements conflict by about 2.5 eV, once the calculated change with thickness is allowed for. This design may miss by another amount.", "this_stack": {"electron_barrier_ev": 0.468, "hole_barrier_ev": 2.114, "r2scan_gap_at_one_k_point_ev": 1.763}, "mean_of_all_stacks": {"electron_barrier_ev": 0.544, "hole_barrier_ev": 2.038, "percent_with_a_gap": 100.0}, "partly_crystallised": false, "strongest_bragg_peak_of_the_cations": 0.253, "closest_pair_across_without_hydrogen": {"atoms": "S–O", "angstrom": 2.85}, "hydrogens_on_no_anion": 0, "oxygens_with_two_or_more_hydrogens": 2, "quench_ps": 14.4, "structure_from_learned_potential": {"lattice_angstrom": [[11.0, 0.0, 0.0], [-5.5, 9.526, 0.0], [0.0, 0.0, 23.09]], "sites_fractional": [["Mo", 0.1679, 0.6753, 0.0588], ["S", 0.8341, 0.3416, 0.9916], ["S", 0.834, 0.3412, 0.1265], ["Mo", 0.3348, 0.0079, 0.0579], ["S", 0.0006, 0.6741, 0.9917], ["S", 0.0018, 0.6747, 0.1266], ["Mo", 0.1672, 0.176, 0.0577], ["S", 0.8331, 0.839, 0.9941], ["S", 0.8345, 0.8416, 0.127], ["Mo", 0.3338, 0.5093, 0.0578], ["S", 0.9993, 0.1756, 0.9916], ["S", 0.0022, 0.1765, 0.1263], ["Mo", 0.501, 0.8423, 0.0587], ["S", 0.1656, 0.5088, 0.9915], ["S", 0.1681, 0.5092, 0.1259], ["Mo", 0.5013, 0.3411, 0.0582], ["S", 0.1663, 0.0072, 0.991], ["S", 0.1683, 0.0106, 0.1246], ["Mo", 0.6666, 0.673, 0.0601], ["S", 0.3349, 0.3422, 0.9905], ["S", 0.3347, 0.3437, 0.1243], ["Mo", 0.8337, 0.0087, 0.0595], ["S", 0.5026, 0.6761, 0.9916], ["S", 0.4991, 0.6751, 0.1262], ["Mo", 0.6679, 0.175, 0.0588], ["S", 0.3347, 0.8409, 0.9909], ["S", 0.3345, 0.8424, 0.1258], ["Mo", 0.8345, 0.5074, 0.0593], ["S", 0.5021, 0.1749, 0.9908], ["S", 0.5001, 0.1743, 0.1257], ["Mo", 0.0011, 0.8402, 0.0593], ["S", 0.6685, 0.5082, 0.992], ["S", 0.6668, 0.5063, 0.1266], ["Mo", 0.0002, 0.3422, 0.0591], ["S", 0.6679, 0.0085, 0.9917], ["S", 0.6668, 0.0087, 0.1265], ["O", 0.2698, 0.226, 0.2412], ["O", 0.7868, 0.8772, 0.6608], ["O", 0.3687, 0.8736, 0.7395], ["Ti", 0.1257, 0.3589, 0.6807], ["Ti", 0.2297, 0.3415, 0.7938], ["Ti", 0.5531, 0.9186, 0.5196], ["Ti", 0.1515, 0.9616, 0.4612], ["O", 0.4375, 0.7002, 0.7519], ["O", 0.7096, 0.3388, 0.5007], ["Ti", 0.5684, 0.429, 0.6392], ["O", 0.4348, 0.2041, 0.5275], ["O", 0.8847, 0.6061, 0.3723], ["O", 0.2849, 0.0265, 0.6486], ["Ti", 0.4762, 0.3529, 0.3885], ["O", 0.1779, 0.4705, 0.7457], ["Ti", 0.5915, 0.2042, 0.5557], ["O", 0.0087, 0.0357, 0.5904], ["O", 0.7536, 0.6746, 0.8655], ["O", 0.4654, 0.4294, 0.4567], ["O", 0.7843, 0.5331, 0.6218], ["Ti", 0.8141, 0.9667, 0.4342], ["O", 0.2119, 0.9606, 0.2475], ["Ti", 0.4289, 0.8411, 0.8132], ["Ti", 0.8797, 0.8673, 0.7203], ["O", 0.7649, 0.185, 0.8178], ["O", 0.6185, 0.0883, 0.4854], ["O", 0.1797, 0.9599, 0.5365], ["Ti", 0.7894, 0.247, 0.4635], ["O", 0.26, 0.4777, 0.867], ["O", 0.6955, 0.7093, 0.7709], ["Ti", 0.7361, 0.835, 0.8412], ["O", 0.8563, 0.9731, 0.8895], ["O", 0.5629, 0.523, 0.3564], ["Ti", 0.2608, 0.9232, 0.3331], ["O", 0.5764, 0.2588, 0.6349], ["O", 0.417, 0.1339, 0.7401], ["Ti", 0.9172, 0.2834, 0.3407], ["O", 0.9253, 0.2427, 0.7053], ["O", 0.6385, 0.3663, 0.8285], ["Ti", 0.2302, 0.084, 0.7473], ["Hf", 0.4506, 0.0093, 0.6698], ["Ti", 0.3923, 0.3415, 0.5344], ["O", 0.8093, 0.4272, 0.7261], ["O", 0.3761, 0.6132, 0.4123], ["Hf", 0.7591, 0.5442, 0.7888], ["Ti", 0.0327, 0.1835, 0.5409], ["Ti", 0.5257, 0.5924, 0.7371], ["O", 0.9904, 0.4695, 0.6449], ["O", 0.4824, 0.014, 0.8391], ["O", 0.9499, 0.617, 0.8258], ["O", 0.8441, 0.9698, 0.7784], ["O", 0.7664, 0.2287, 0.2955], ["Hf", 0.5793, 0.6426, 0.4247], ["O", 0.0424, 0.2508, 0.8228], ["Ti", 0.8086, 0.8949, 0.5811], ["Ti", 0.8894, 0.1631, 0.7809], ["O", 0.16, 0.5551, 0.543], ["Ti", 0.788, 0.292, 0.6724], ["O", 0.1159, 0.6686, 0.7228], ["O", 0.1987, 0.2377, 0.5083], ["O", 0.583, 0.2672, 0.3796], ["O", 0.6258, 0.843, 0.4586], ["O", 0.3822, 0.3434, 0.6137], ["Ti", 0.217, 0.2967, 0.3035], ["Ti", 0.9248, 0.7848, 0.3844], ["O", 0.291, 0.4855, 0.3053], ["O", 0.057, 0.9819, 0.6962], ["O", 0.9316, 0.5481, 0.5146], ["O", 0.9536, 0.2939, 0.503], ["Ti", 0.4405, 0.6589, 0.6058], ["O", 0.5912, 0.4788, 0.5565], ["O", 0.248, 0.1886, 0.8104], ["O", 0.052, 0.4647, 0.3264], ["Ti", 0.776, 0.5778, 0.5336], ["O", 0.7908, 0.2647, 0.5935], ["O", 0.2623, 0.7592, 0.3304], ["O", 0.0495, 0.7611, 0.6241], ["Ti", 0.9424, 0.6092, 0.6688], ["O", 0.2513, 0.728, 0.8388], ["O", 0.5408, 0.6095, 0.6521], ["O", 0.1416, 0.5832, 0.4273], ["Hf", 0.5895, 0.1875, 0.7932], ["Ti", 0.1199, 0.946, 0.6123], ["O", 0.4209, 0.4675, 0.7907], ["O", 0.2874, 0.9963, 0.4074], ["O", 0.0668, 0.3075, 0.5989], ["O", 0.5675, 0.8128, 0.8519], ["O", 0.9927, 0.9729, 0.4362], ["O", 0.7403, 0.6288, 0.4641], ["O", 0.5248, 0.0203, 0.5853], ["O", 0.6454, 0.1282, 0.711], ["Ti", 0.1132, 0.7407, 0.7953], ["Ti", 0.9885, 0.4286, 0.566], ["Ti", 0.5925, 0.2115, 0.3078], ["O", 0.8258, 0.1247, 0.404], ["Ti", 0.2904, 0.6244, 0.4849], ["Ti", 0.2316, 0.5858, 0.351], ["O", 0.6088, 0.8277, 0.5743], ["O", 0.7639, 0.8109, 0.3808], ["O", 0.4042, 0.5764, 0.5318], ["Ti", 0.9699, 0.571, 0.4332], ["O", 0.2753, 0.5356, 0.6492], ["O", 0.1952, 0.2577, 0.7151], ["O", 0.8402, 0.7632, 0.559], ["O", 0.5561, 0.3279, 0.2616], ["O", 0.4392, 0.0425, 0.3034], ["O", 0.1471, 0.9192, 0.7896], ["O", 0.0296, 0.2126, 0.3151], ["O", 0.8713, 0.3755, 0.4061], ["O", 0.8414, 0.024, 0.5156], ["O", 0.3932, 0.7895, 0.6428], ["O", 0.3724, 0.8084, 0.5005], ["O", 0.0447, 0.7731, 0.4452], ["O", 0.5993, 0.4685, 0.7182], ["O", 0.2972, 0.2526, 0.3619], ["Ti", 0.2847, 0.6703, 0.7065], ["O", 0.8946, 0.7032, 0.7251], ["O", 0.0634, 0.8752, 0.3346], ["H", 0.1104, 0.9125, 0.2481], ["H", 0.3722, 0.2695, 0.2392], ["H", 0.6084, 0.4282, 0.2673], ["H", 0.2394, 0.0613, 0.242], ["H", 0.8054, 0.6773, 0.8996], ["H", 0.2138, 0.5329, 0.862], ["H", 0.9497, 0.0498, 0.8817], ["H", 0.3593, 0.5461, 0.8673]]}, "structure_after_r2scan": {"lattice_angstrom": [[11.0, 0.0, 0.0], [-5.5, 9.526, 0.0], [0.0, 0.0, 23.09]], "sites_fractional": [["Mo", 0.0937, 0.6606, 0.0565], ["S", 0.7596, 0.3271, 0.9895], ["S", 0.76, 0.327, 0.1251], ["Mo", 0.26, 0.9934, 0.0573], ["S", 0.9255, 0.6601, 0.9893], ["S", 0.9273, 0.6607, 0.1246], ["Mo", 0.0928, 0.1606, 0.0571], ["S", 0.7557, 0.824, 0.9909], ["S", 0.7598, 0.8269, 0.1253], ["Mo", 0.2594, 0.4938, 0.0564], ["S", 0.926, 0.1611, 0.9898], ["S", 0.9267, 0.1609, 0.1251], ["Mo", 0.4271, 0.8275, 0.0569], ["S", 0.0926, 0.4933, 0.9889], ["S", 0.0937, 0.4946, 0.1245], ["Mo", 0.4261, 0.3263, 0.0576], ["S", 0.0936, 0.9936, 0.9898], ["S", 0.0925, 0.9937, 0.1245], ["Mo", 0.592, 0.6589, 0.0582], ["S", 0.26, 0.3261, 0.9894], ["S", 0.2589, 0.3285, 0.124], ["Mo", 0.7597, 0.9937, 0.0574], ["S", 0.4275, 0.6606, 0.9896], ["S", 0.4249, 0.6599, 0.1249], ["Mo", 0.5934, 0.1604, 0.0573], ["S", 0.2609, 0.8279, 0.9891], ["S", 0.26, 0.8261, 0.1244], ["Mo", 0.7593, 0.4932, 0.0575], ["S", 0.4267, 0.1603, 0.9896], ["S", 0.4265, 0.1595, 0.1251], ["Mo", 0.9257, 0.8268, 0.057], ["S", 0.5922, 0.4928, 0.99], ["S", 0.5928, 0.4925, 0.1256], ["Mo", 0.9265, 0.3274, 0.0573], ["S", 0.5943, 0.9946, 0.9894], ["S", 0.5931, 0.9936, 0.125], ["O", 0.2937, 0.2336, 0.2416], ["O", 0.8089, 0.8805, 0.6616], ["O", 0.3917, 0.8768, 0.7411], ["Ti", 0.1459, 0.3645, 0.6816], ["Ti", 0.2497, 0.3481, 0.7949], ["Ti", 0.5754, 0.9245, 0.5208], ["Ti", 0.1704, 0.9646, 0.4587], ["O", 0.4616, 0.7054, 0.753], ["O", 0.7314, 0.3458, 0.5027], ["Ti", 0.5913, 0.4349, 0.639], ["O", 0.4546, 0.21, 0.5282], ["O", 0.9054, 0.61, 0.3704], ["O", 0.3077, 0.0253, 0.6441], ["Ti", 0.4977, 0.3574, 0.3879], ["O", 0.1997, 0.4771, 0.7469], ["Ti", 0.6103, 0.2092, 0.5565], ["O", 0.0289, 0.0389, 0.5904], ["O", 0.7759, 0.6724, 0.867], ["O", 0.4882, 0.4333, 0.4565], ["O", 0.8069, 0.5369, 0.6216], ["Ti", 0.8343, 0.9704, 0.4342], ["O", 0.2308, 0.9661, 0.2455], ["Ti", 0.4531, 0.8451, 0.8148], ["Ti", 0.9035, 0.8722, 0.721], ["O", 0.7811, 0.1838, 0.8174], ["O", 0.6387, 0.0942, 0.4858], ["O", 0.1967, 0.9626, 0.534], ["Ti", 0.8083, 0.2516, 0.4637], ["O", 0.2819, 0.4841, 0.8677], ["O", 0.7195, 0.7152, 0.773], ["Ti", 0.7643, 0.8374, 0.8442], ["O", 0.8995, 0.9739, 0.8891], ["O", 0.5844, 0.5291, 0.3565], ["Ti", 0.2812, 0.9282, 0.331], ["O", 0.5944, 0.265, 0.6345], ["O", 0.4321, 0.1336, 0.7399], ["Ti", 0.9375, 0.2873, 0.3414], ["O", 0.9452, 0.2458, 0.7071], ["O", 0.657, 0.3678, 0.8271], ["Ti", 0.2472, 0.0867, 0.7501], ["Hf", 0.4696, 0.0088, 0.6702], ["Ti", 0.4124, 0.3487, 0.5349], ["O", 0.8339, 0.4343, 0.7261], ["O", 0.3973, 0.6178, 0.4135], ["Hf", 0.7812, 0.5476, 0.7901], ["Ti", 0.0519, 0.1879, 0.542], ["Ti", 0.5507, 0.5984, 0.7378], ["O", 0.0145, 0.4748, 0.6459], ["O", 0.4994, 0.0165, 0.8401], ["O", 0.9721, 0.6162, 0.8262], ["O", 0.8695, 0.9734, 0.7798], ["O", 0.7875, 0.2347, 0.2961], ["Hf", 0.6007, 0.6459, 0.4253], ["O", 0.0628, 0.2599, 0.824], ["Ti", 0.8289, 0.8973, 0.5816], ["Ti", 0.9104, 0.1654, 0.7825], ["O", 0.1808, 0.5569, 0.5436], ["Ti", 0.8112, 0.2959, 0.6743], ["O", 0.1395, 0.6759, 0.7235], ["O", 0.2189, 0.2474, 0.5096], ["O", 0.6037, 0.2695, 0.3803], ["O", 0.6467, 0.8463, 0.4596], ["O", 0.4031, 0.3503, 0.6143], ["Ti", 0.2382, 0.3019, 0.3039], ["Ti", 0.9441, 0.7879, 0.3824], ["O", 0.3121, 0.4898, 0.3071], ["O", 0.081, 0.9868, 0.6962], ["O", 0.9556, 0.5537, 0.5143], ["O", 0.9709, 0.2969, 0.5042], ["Ti", 0.4598, 0.6628, 0.6066], ["O", 0.6116, 0.4853, 0.5566], ["O", 0.2634, 0.1915, 0.8123], ["O", 0.0723, 0.4703, 0.3284], ["Ti", 0.7964, 0.5789, 0.5337], ["O", 0.8116, 0.2719, 0.5954], ["O", 0.2828, 0.764, 0.33], ["O", 0.0701, 0.7637, 0.6237], ["Ti", 0.9643, 0.6138, 0.6697], ["O", 0.2744, 0.7299, 0.8393], ["O", 0.5618, 0.6161, 0.6532], ["O", 0.1625, 0.5874, 0.4284], ["Hf", 0.6062, 0.1874, 0.7934], ["Ti", 0.141, 0.9483, 0.6108], ["O", 0.4417, 0.4706, 0.7899], ["O", 0.3074, 0.999, 0.4055], ["O", 0.0841, 0.3097, 0.6006], ["O", 0.5979, 0.8232, 0.8527], ["O", 0.0124, 0.978, 0.4354], ["O", 0.763, 0.631, 0.4639], ["O", 0.5497, 0.0259, 0.5863], ["O", 0.6633, 0.1328, 0.7108], ["Ti", 0.1356, 0.743, 0.7972], ["Ti", 0.0079, 0.434, 0.5668], ["Ti", 0.6133, 0.217, 0.3077], ["O", 0.8469, 0.1302, 0.4045], ["Ti", 0.312, 0.6272, 0.4856], ["Ti", 0.2523, 0.5914, 0.352], ["O", 0.6294, 0.8306, 0.5748], ["O", 0.7831, 0.8142, 0.3813], ["O", 0.4238, 0.5764, 0.5326], ["Ti", 0.9899, 0.5757, 0.4324], ["O", 0.2948, 0.5396, 0.6496], ["O", 0.2132, 0.2622, 0.7163], ["O", 0.8603, 0.766, 0.5589], ["O", 0.5759, 0.3379, 0.2655], ["O", 0.4587, 0.05, 0.3017], ["O", 0.1657, 0.921, 0.7917], ["O", 0.0507, 0.2182, 0.3157], ["O", 0.8911, 0.38, 0.4066], ["O", 0.8603, 0.027, 0.516], ["O", 0.4155, 0.7943, 0.6441], ["O", 0.3946, 0.8106, 0.5032], ["O", 0.0636, 0.776, 0.4436], ["O", 0.6246, 0.4764, 0.7179], ["O", 0.3169, 0.2574, 0.3632], ["Ti", 0.3074, 0.674, 0.7086], ["O", 0.9166, 0.7075, 0.7258], ["O", 0.0838, 0.8814, 0.3336], ["H", 0.1293, 0.9197, 0.2448], ["H", 0.3963, 0.2788, 0.2389], ["H", 0.6296, 0.4388, 0.2694], ["H", 0.2608, 0.0672, 0.2394], ["H", 0.8282, 0.6728, 0.901], ["H", 0.2328, 0.5372, 0.8654], ["H", 0.9935, 0.0449, 0.8781], ["H", 0.3804, 0.5543, 0.8704]]}, "definitions": "The barrier for holes is the channel's valence edge less the insulator's, and that for electrons is the insulator's conduction edge less the channel's. By our own rule, the glass's valence edge passes over one filled level for every 20 anions, which in oxides usually puts it 0.2 to 0.7 eV under the highest, and with nitrogen can put it further. Its conduction edge passes over up to as many empty levels that are spread over fewer than ten atoms.", "run_times": ["r²SCAN and HSE06 on the channel in our DFT code, 2 runs (3 to 12 atoms): 8 to 30 s each on 16 vCPUs (AMD EPYC, Intel Xeon).", "melt, quench and vibrations of the glass with PET-MAD, 6 runs (102 atoms): 2,514 to 2,715 s each on 4 vCPUs (AMD EPYC).", "r²SCAN relaxation of the glass in our DFT code, 6 runs (102 atoms): 183 to 696 s each on 16 vCPUs (AMD EPYC, Intel Xeon).", "levels of the glass in our DFT code, once with HSE06 and twice with dielectric-dependent PBE0, 6 runs (102 atoms): 294 to 531 s each on 16 vCPUs (AMD EPYC, Intel Xeon).", "melt and quench of the film with PET-MAD, 16 runs (126 atoms): 794 to 2,657 s each on 4 vCPUs (AMD EPYC, Intel Xeon).", "relaxation of the sheet on the film with PET-MAD and D3, 16 runs (162 atoms): 258 to 628 s each on 4 vCPUs (AMD EPYC, Intel Xeon).", "r²SCAN+rVV10 relaxation of the stack in our DFT code, 16 runs (162 atoms): 73 to 143 s each on 16 vCPUs (AMD EPYC, Intel Xeon)."]}